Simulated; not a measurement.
{"formula": "AgAlSe2", "space_group": "P-4m2", "property": "lattice thermal conductivity", "of": {"temperature_K": 300}, "method": {"name": "the phonons' Boltzmann equation with three-phonon, four-phonon and isotope scattering, and wave-like tunnelling between branches, on forces from r²SCAN+rVV10", "program": "The DFT code, phono3py 4.13 and FourPhonon 1.3, with our own scripts for the force constants", "known_error": "In our test of r²SCAN near 300 K on 7 crystals with such strongly damped phonons, it was typically a factor of 1.4 from the measured value, and mostly too low."}, "notes": ["The crystal is taken as perfectly ordered, and any mixing of its elements on one kind of site, as in a solid solution, would usually lower the conductivity, and greatly if their masses differ widely.", "The conductivity is a mean over directions, for the perfect lattice as it is at 0 K, whether or not that survives to this temperature.", "The force constants were fitted to the forces in 128 randomly displaced supercells, with Born charges found by perturbation theory with r²SCAN.", "The strongest bonds set the cubic forces' share, which says little of a loosely held atom.", "The carriers' medians are weighted by the heat that each mode carries, and that of the free path needn't be the product of the other two. These medians follow whichever modes still carry the heat, so more scattering can raise them.", "The carriers' speed along a direction is only its part that way, and the figures that name no direction are of the mean.", "Branches are counted from the lowest at each wavevector.", "The phonons' mesh has 3,971 wavevectors, and a listed mode's share of the heat is that of all its equivalent wavevectors together. The modes nearest Γ also stand for the longer waves that the mesh misses, so their shares, and those of the lowest frequencies, depend on the mesh. The four-phonon rates are sampled at random, so the lifetime and share of a mode that is scattered mostly that way can be far off.", "Tunnelling between branches is in the conductivity, and is left out of the shares of the heat and of the medians.", "Wavevectors q are in the reciprocal axes of the conventional cell.", "The remaining notes are on the crystal's structure and ground state.", "r²SCAN+rVV10 puts Cu's and Ag's filled d levels too high, so such a compound's gap is typically 0.6 to 1.1 eV too narrow, and can close."], "caution": "Some of these results are doubtful; see the notes after them.", "structure": {"cell": {"a": 3.921, "c": 6.309}, "sites": [["Ag", "1a", 0, 0, 0], ["Al", "1c", 0.5, 0.5, 0.5], ["Se", "2g", 0, 0.5, 0.2788]], "relaxed_in": "r²SCAN+rVV10", "starting_structure": "a calculated one from the Alexandria database"}, "values": {"conductivity_W_per_m_K": 1.4, "conductivity_by_axis_W_per_m_K": {"a": 1.7, "b": 1.7, "c": 0.79}, "isotopically_pure_conductivity_W_per_m_K": 1.4, "conductivity_in_100_nm_grains_W_per_m_K": 1.2, "conductivity_by_axis_within_one_100_nm_grain_W_per_m_K": {"a": 1.5, "b": 1.5, "c": 0.66}, "frequency_below_which_heat_is_carried_in_100_nm_grains_cm-1": {"50%": 75, "90%": 186}, "percent_of_heat_by_the_lowest_three_branches_in_100_nm_grains": 33, "lattice_thermal_diffusivity_mm2_per_s": 0.88, "isochoric_heat_capacity_MJ_per_m3_K": 1.58, "heat_carriers": {"median_free_path_nm": 6.2, "median_speed_km_per_s": 2.2, "median_lifetime_ps": 2.6, "percent_of_heat_capacity_that_carries_half_the_heat": 3.6}, "heat_carriers_along_the_best_direction": {"median_speed_km_per_s": 2.0, "median_lifetime_ps": 2.4, "percent_of_heat_capacity_that_carries_half_the_heat": 1.6}, "heat_carriers_along_the_worst_direction": {"median_speed_km_per_s": 1.2, "median_lifetime_ps": 3.4, "percent_of_heat_capacity_that_carries_half_the_heat": 0.86}, "frequency_below_which_heat_is_carried_cm-1": {"50%": 69, "90%": 156}, "percent_of_heat_by_frequency_cm-1": {"0 to 50": 37, "50 to 100": 43, "100 to 150": 10, "150 to 200": 2, "200 to 250": 0, "250 to 300": 0, "300 to 350": 2, "350 to 400": 5, "over 400": 1}, "percent_of_heat_by_branch": {"1": 9, "2": 18, "3": 13, "4": 33, "5": 13, "6": 2, "7 to 12": 11}, "modes_that_carry_the_most_heat": [{"branch": 2, "at": "q = (1/19, 0, 0)", "equivalent_wavevectors": 4, "frequency_cm-1": 9, "speed_km_per_s": 2.0, "lifetime_ps": 140, "percent_of_heat": 3.5}, {"branch": 3, "at": "q = (0, 0, 1/11)", "equivalent_wavevectors": 2, "frequency_cm-1": 20, "speed_km_per_s": 4.2, "lifetime_ps": 36, "percent_of_heat": 2.1}, {"branch": 1, "at": "q = (1/19, 0, 0)", "equivalent_wavevectors": 4, "frequency_cm-1": 6, "speed_km_per_s": 1.2, "lifetime_ps": 200, "percent_of_heat": 1.8}, {"branch": 3, "at": "q = (1/19, 0, 1/11)", "equivalent_wavevectors": 8, "frequency_cm-1": 27, "speed_km_per_s": 3.5, "lifetime_ps": 12, "percent_of_heat": 1.5}, {"branch": 3, "at": "q = (1/19, 0, 0)", "equivalent_wavevectors": 4, "frequency_cm-1": 19, "speed_km_per_s": 3.7, "lifetime_ps": 18, "percent_of_heat": 1.5}, {"branch": 2, "at": "q = (2/19, 1/19, 0)", "equivalent_wavevectors": 8, "frequency_cm-1": 21, "speed_km_per_s": 2.1, "lifetime_ps": 36, "percent_of_heat": 1.3}, {"branch": 2, "at": "q = (1/19, 0, 1/11)", "equivalent_wavevectors": 8, "frequency_cm-1": 12, "speed_km_per_s": 1.6, "lifetime_ps": 32, "percent_of_heat": 0.9}, {"branch": 2, "at": "q = (2/19, 1/19, 1/11)", "equivalent_wavevectors": 16, "frequency_cm-1": 21, "speed_km_per_s": 2.0, "lifetime_ps": 14, "percent_of_heat": 0.9}], "heat_capacity_weighted_anharmonic_linewidth_percent_of_frequency": 5.9, "cubic_forces_at_classical_thermal_displacements_percent_of_harmonic": 21, "four_phonon_percent_of_heat_carrying_phonons_scattering": 29, "tunnelling_percent_of_conductivity": 9}, "ground_state": {"method": "r²SCAN+rVV10", "program": "dft", "energy_above_hull_meV_per_atom": 36, "magnetic_order": "none"}, "notes_on_the_results": {"notes": ["The conductivity would be 44% higher without four-phonon scattering, and unchanged in the relaxation-time approximation.", "Our own correction for the longest sound waves, which phono3py's mesh samples poorly, gives 6% of the conductivity.", "The grains' walls are taken to scatter every phonon. The conductivity in grains includes 0.12 W/(m K) of tunnelling, which was calculated again with the walls' scattering added to the modes' widths. The values by axis within one grain include tunnelling.", "Tunnelling isn't calculated again for the mean values without four-phonon scattering and with one isotope of each element, but is held at 0.12 W/(m K).", "By the fitted force constants, the lowest optical mode at Γ is 46 cm⁻¹, moving the atoms mostly perpendicular to c, with 44% of its kinetic energy on Se, 41% on Ag and 15% on Al; and the lowest mode of the waves that double the cell, at R, is 25 cm⁻¹, moving the atoms mostly perpendicular to c, with 74% of its kinetic energy on Ag and 26% on Se. Under 40 cm⁻¹ the fit can be off by tens of cm⁻¹, and can hide a weak instability. A mode can be low because its atoms are heavy, so these shares needn't show which atom is held most loosely.", "At 300 K its phonons are strongly damped. Heat then also shifts their frequencies, which is left out, and can change the value by a third or more.", "A separate calculation of its harmonic spectrum, by frozen waves, found no imaginary mode at its own wavevectors.", "The remaining notes are on the crystal's structure and ground state.", "The crystal lies 36 meV per atom above another structure of this formula, a measured one (COD 1509160) in space group I-42d."]}, "run_times": {"this_property": ["Drawing of randomly displaced supercells: 1 s on 4 vCPUs (AMD EPYC).", "r²SCAN+rVV10 single point, 60 runs: from 7 s (20 atoms, 20 k-points) to 26 s (32 atoms, 3×3×3 k-mesh) on 16 vCPUs (AMD EPYC), summing to 11 min.", "r²SCAN+rVV10 single point, 72 runs: from 9 s (16 atoms, 12 k-points) to 23 s (32 atoms, 6 k-points) on 4 vCPUs (AMD EPYC), summing to 19 min.", "r²SCAN DFPT permittivity and Born charges with their ground state (4 atoms, 216 k-points, further k-points of its own for the field's response): 30 s on 4 vCPUs (AMD EPYC).", "phono3py and FourPhonon, phonon Boltzmann transport with three-phonon scattering and randomly sampled four-phonon processes, after a fit of force constants to given forces (4 atoms, 3,971 three-phonon q-points): 2.4 min on 16 vCPUs (Intel Xeon).", "Together these used 4.9 vCPU-hours."]}}